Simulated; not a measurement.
{"formula": "Cs2Cd2Te2Se", "space_group": "C2/m", "property": "orbital make-up of the electronic states", "method": {"name": "r²SCAN+rVV10, with Löwdin's projections of the states", "program": "our DFT code", "known_error": "In our tests on 61 crystals, our DFT code and VASP agreed within 0.05 eV on a centre and 1 point on a share nine times in ten, but another choice of orbitals often changes a share by 10 to 60% of itself, and typically moves a centre by 0.1 eV, or by 0.3 for an early metal's d and 0.7 for a metal's p."}, "notes": ["Our DFT code projects the states on free atoms' orbitals, made orthogonal by Löwdin's method, and our own script averages over energy, so counts and shares are approximate.", "A shell's centre is the mean energy of the middle 80% of its filled states, over all its element's atoms, and its marks are the means around their 10% and 90% points. Its count includes its share of the bonds, so a formally empty shell has one too.", "In our tests against measurement (in arXiv:1505.05245 and arXiv:2007.11150), r²SCAN put the d states of Zn and Cd 1.6 to 3.2 eV too high.", "Energies are from the valence-band top, and states are counted down to −17 eV. A shell may have gaps between its marks, so its centre is a mean and needn't be a level. Weight in a distant band can pull a mark far out, and the centre too.", "The shares of the highest filled and the lowest empty state are means over any states that are degenerate with them. Those within 0.3 eV can differ, since a flatter band nearby can outweigh that state.", "The empty d shell of Cs isn't projected on, so the other atoms' shares take in part of that weight.", "These states are calculated without spin–orbit coupling, which would split Cs 5p, Se 4p and Te 5p.", "The remaining notes are on the crystal's structure and ground state.", "The gap in r²SCAN+rVV10 is typically 20 to 30% too narrow, by our tests.", "With spin–orbit coupling a gap in r²SCAN+rVV10 is usually too narrow, so it needn't be nearer the real one than the gap without."], "caution": "Some of these results are doubtful; see the notes after them.", "structure": {"cell": {"a": 14.918, "b": 4.662, "c": 9.067, "beta": 121.89}, "sites": [["Cs", "4i", 0.4413, 0, 0.6735], ["Cd", "4i", 0.1927, 0, 0.0727], ["Te", "4i", 0.1877, 0, 0.7435], ["Se", "2a", 0, 0, 0]], "relaxed_in": "r²SCAN+rVV10", "starting_structure": "a calculated one from the Alexandria database"}, "values": {"filled_shells": {"Cs 5p": {"electrons_per_atom": 6.0, "centre_eV": -8.26, "lower_mark_eV": -8.5, "upper_mark_eV": -7.9}, "Cd 4d": {"electrons_per_atom": 10.0, "centre_eV": -8.26, "lower_mark_eV": -8.5, "upper_mark_eV": -7.9}, "Te 5s": {"electrons_per_atom": 1.9, "centre_eV": -10.42, "lower_mark_eV": -10.8, "upper_mark_eV": -7.4}, "Te 5p": {"electrons_per_atom": 5.1, "centre_eV": -1.63, "lower_mark_eV": -3.8, "upper_mark_eV": -0.5}, "Se 4p": {"electrons_per_atom": 5.3, "centre_eV": -1.05, "lower_mark_eV": -3.8, "upper_mark_eV": -0.3}}, "shares_within_0.3_eV_of_the_valence_band_top_percent": {"Se 4p": 67, "Te 5p": 27, "Cd 4d": 2, "the rest": 3}, "shares_within_0.3_eV_of_the_conduction_band_bottom_percent": {"Te 5p": 21, "Te 5s": 5, "Se 4p": 1, "the rest": 74}, "shares_of_the_highest_filled_state_percent": {"Se 4p": 58, "Te 5p": 37, "Cd 4d": 2, "the rest": 2}, "shares_of_the_lowest_empty_state_percent": {"Te 5p": 19, "Te 5s": 4, "the rest": 77}}, "ground_state": {"method": "r²SCAN+rVV10", "program": "our DFT code", "energy_above_hull_meV_per_atom": 25, "magnetic_order": "none"}, "notes_on_the_results": {"notes": ["The highest energy at which Cs 5p holds most of the states is −8.07 eV, with no empty range between that and the next filled states.", "The rest of the states lies in shells that aren't named, such as most elements' outer s, or in no orbital, as between the atoms. At the conduction-band bottom it is so large that the named shells are a poor description. Most metals' empty p shells aren't projected on, so their neighbours' counts and shares take in part of that weight."]}, "run_times": {"this_property": ["Our DFT code, r²SCAN+rVV10 single point with density of states (7 atoms, 6×6×6 k-mesh, 14×14×14 k-mesh for the density of states): 2.0 min on 16 vCPUs (Intel Xeon)."]}}